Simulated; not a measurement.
{"material": "amorphous Al₀.₈Zn₀.₂O₁.₄ on monolayer WS₂", "family": "amorphous insulators on monolayer channels", "design": {"channel": "WS2", "host": "Al", "guest": "Zn", "share": 0.2, "nitrogen": 0}, "what": "one cell of amorphous Al₀.₈Zn₀.₂O₁.₄", "formula": "Al44Zn11O77", "method": "Quenched from the melt with the learned potential PET-MAD, which also gave the vibrations, and relaxed with its cell in r²SCAN (our DFT code). The gap with vibrations is from one snapshot, so its difference from the gap at rest is noisy. A gap is at Γ. It passes over one filled level for every 20 anions, and up to as many empty ones that are spread over fewer than ten atoms. Our DFT code is version 0.2.0, and VASP is version 6.6.1, in our patched build r10. PET-MAD gives forces in two ways, as the gradient of its energy and by a quicker direct prediction, which needn't agree with it. This cell was quenched with the gradient, and the glasses in the method's own check against measurements with the direct forces. The optical permittivity is from r²SCAN in VASP.", "check_against_measurements": {"summary": "This method failed its check, against 20 barriers for holes by photoemission on MoS₂ and WS₂ of one or more layers. A change of insulator was 1.31 eV off (root mean square), where 0.5 was allowed and predicting no change gives 1.28. The values were 1.0 eV off, and the worst, one each of TiO₂ and ZnO, 2.5 eV. Three changes of channel on silica were 0.95 eV off, against 0.57. Six conduction edges by internal photoemission were from 0.4 eV too low to 1.4 eV too high. These figures are from before hydrogen was tethered to the anions in the melt. The channel's gap, which the barrier for electrons subtracts, is unchecked, as are the density, the permittivity and the bonds.", "properties": {}}, "caveats": ["By our own rule, a cell is partly crystallised if its cations' strongest Bragg peak is over half a perfect crystal's. Glassy ones have 0.15 to 0.4 of it, and some lie between.", "The hybrid's gaps of these glasses can miss those of real films by about 2 eV either way. Silica's is 9.9 eV against a measured 8.9 (Afanas'ev and Stesmans, 2000)."], "quench_ps": 14.4, "partly_crystallised": false, "density_g_cm3": 3.333, "optical_permittivity_zz": 2.822, "gap_ev": {"r2scan": 3.7, "hse06": 4.859, "dielectric_dependent_pbe0": 6.65, "dielectric_dependent_pbe0_with_vibrations": 6.393}, "cations": {"Al": {"anions_around": 4.295, "median_bond_angstrom": 1.788}, "Zn": {"anions_around": 4.091, "median_bond_angstrom": 2.028}}, "largest_force_left_ev_angstrom": 0.018, "structure_from_learned_potential": {"lattice_angstrom": [[11.633, 0.0, 0.0], [0.0, 11.633, 0.0], [0.0, 0.0, 11.633]], "sites_fractional": [["Al", 0.7545, 0.2269, 0.1671], ["Al", 0.6754, 0.7744, 0.8651], ["Al", 0.5088, 0.0558, 0.677], ["O", 0.1901, 0.1566, 0.2668], ["O", 0.632, 0.7055, 0.2397], ["Al", 0.1815, 0.8524, 0.8984], ["Al", 0.8457, 0.7359, 0.7001], ["Al", 0.2265, 0.806, 0.368], ["Zn", 0.9966, 0.1563, 0.2541], ["O", 0.2451, 0.0408, 0.492], ["O", 0.011, 0.5635, 0.9068], ["Al", 0.2106, 0.483, 0.6398], ["O", 0.442, 0.3211, 0.0224], ["O", 0.7385, 0.9186, 0.9228], ["O", 0.2438, 0.1901, 0.9452], ["O", 0.6386, 0.0412, 0.7604], ["O", 0.4265, 0.3201, 0.3753], ["O", 0.8744, 0.9514, 0.4492], ["Al", 0.5775, 0.5775, 0.4918], ["O", 0.8419, 0.6163, 0.6013], ["Al", 0.3435, 0.6606, 0.5812], ["O", 0.6281, 0.2328, 0.4449], ["Zn", 0.7169, 0.7906, 0.3623], ["O", 0.2241, 0.1946, 0.697], ["O", 0.7928, 0.5486, 0.23], ["Al", 0.1657, 0.5701, 0.3723], ["O", 0.6054, 0.2191, 0.1823], ["O", 0.6193, 0.7243, 0.4835], ["O", 0.8837, 0.7123, 0.1091], ["Zn", 0.1049, 0.4907, 0.0374], ["O", 0.2241, 0.6828, 0.2772], ["O", 0.6468, 0.2665, 0.708], ["O", 0.0256, 0.1865, 0.0875], ["Al", 0.3498, 0.0849, 0.9089], ["O", 0.0166, 0.065, 0.6089], ["O", 0.6139, 0.4037, 0.9052], ["Al", 0.9634, 0.8656, 0.3695], ["Al", 0.0761, 0.9218, 0.1075], ["O", 0.0172, 0.572, 0.3662], ["O", 0.224, 0.3172, 0.1187], ["Al", 0.2929, 0.9193, 0.5772], ["Al", 0.8389, 0.4404, 0.1272], ["O", 0.3116, 0.7939, 0.4966], ["O", 0.2707, 0.9185, 0.2802], ["Zn", 0.1445, 0.2914, 0.8066], ["Al", 0.4944, 0.7221, 0.9995], ["O", 0.1745, 0.9375, 0.6678], ["O", 0.5979, 0.9567, 0.5748], ["O", 0.8815, 0.7388, 0.3461], ["Al", 0.6456, 0.5593, 0.2461], ["Al", 0.5809, 0.8072, 0.6032], ["Al", 0.9775, 0.4506, 0.8097], ["O", 0.386, 0.7793, 0.093], ["Al", 0.898, 0.641, 0.9725], ["Zn", 0.2891, 0.5815, 0.8838], ["Al", 0.9249, 0.6185, 0.2455], ["O", 0.2393, 0.5789, 0.0525], ["Al", 0.7351, 0.9811, 0.6574], ["O", 0.2018, 0.5896, 0.5244], ["O", 0.9816, 0.4987, 0.1469], ["Al", 0.7722, 0.4858, 0.6294], ["O", 0.4404, 0.361, 0.7675], ["O", 0.6139, 0.1759, 0.9466], ["Al", 0.9081, 0.0855, 0.5047], ["O", 0.2681, 0.7458, 0.8325], ["O", 0.0828, 0.4377, 0.7006], ["Al", 0.4844, 0.1866, 0.4354], ["O", 0.0461, 0.9048, 0.8472], ["O", 0.4226, 0.0926, 0.3408], ["Al", 0.8947, 0.9476, 0.8916], ["Al", 0.7028, 0.0656, 0.8932], ["O", 0.8199, 0.3033, 0.0507], ["Al", 0.721, 0.5039, 0.8726], ["Al", 0.1625, 0.086, 0.615], ["O", 0.3995, 0.9466, 0.6799], ["O", 0.3219, 0.5652, 0.7063], ["O", 0.6221, 0.5087, 0.6166], ["Zn", 0.6005, 0.3404, 0.3101], ["O", 0.1883, 0.0172, 0.0832], ["O", 0.852, 0.1055, 0.9103], ["O", 0.5817, 0.4667, 0.1503], ["O", 0.4252, 0.5647, 0.4893], ["Al", 0.3905, 0.8334, 0.7906], ["O", 0.7989, 0.5261, 0.9987], ["O", 0.2463, 0.448, 0.3515], ["O", 0.0904, 0.8139, 0.4248], ["O", 0.8355, 0.1086, 0.1949], ["O", 0.616, 0.4947, 0.3761], ["O", 0.5133, 0.8126, 0.8755], ["Zn", 0.2762, 0.3067, 0.2738], ["Al", 0.5224, 0.4543, 0.0165], ["O", 0.455, 0.7396, 0.6618], ["O", 0.9412, 0.9384, 0.0388], ["Al", 0.2801, 0.0572, 0.3422], ["Al", 0.3661, 0.2612, 0.6767], ["Al", 0.1751, 0.1684, 0.0973], ["O", 0.642, 0.6195, 0.8175], ["O", 0.8044, 0.3623, 0.5478], ["O", 0.3053, 0.9445, 0.8857], ["Al", 0.5195, 0.1906, 0.0649], ["Al", 0.8613, 0.968, 0.1648], ["O", 0.9951, 0.3133, 0.8781], ["O", 0.4474, 0.1663, 0.5825], ["O", 0.8685, 0.9476, 0.7341], ["O", 0.1515, 0.8021, 0.0496], ["O", 0.7489, 0.886, 0.2088], ["Zn", 0.8629, 0.3295, 0.4018], ["O", 0.8281, 0.4611, 0.7713], ["Zn", 0.9739, 0.6732, 0.5019], ["Zn", 0.5058, 0.5237, 0.7461], ["O", 0.4537, 0.5782, 0.9631], ["Al", 0.3586, 0.4315, 0.4524], ["Al", 0.2538, 0.7058, 0.1231], ["O", 0.7935, 0.3403, 0.2577], ["O", 0.4381, 0.1469, 0.7981], ["Al", 0.2951, 0.3301, 0.988], ["O", 0.4219, 0.0772, 0.0477], ["O", 0.9557, 0.1924, 0.4082], ["Al", 0.732, 0.7566, 0.1354], ["O", 0.2242, 0.419, 0.8937], ["Al", 0.5593, 0.2768, 0.8262], ["Al", 0.7061, 0.2448, 0.5763], ["Al", 0.9251, 0.2223, 0.9768], ["O", 0.6466, 0.73, 0.0169], ["O", 0.2997, 0.3704, 0.5788], ["Al", 0.0189, 0.9187, 0.6895], ["O", 0.7044, 0.8094, 0.6984], ["O", 0.783, 0.113, 0.5842], ["O", 0.999, 0.9416, 0.2407], ["O", 0.8408, 0.7266, 0.8566], ["O", 0.9769, 0.7814, 0.6371], ["Zn", 0.3443, 0.9435, 0.1202]]}, "structure_after_r2scan": {"lattice_angstrom": [[11.576, -0.0, -0.098], [-0.0, 11.722, 0.119], [-0.098, 0.119, 11.525]], "sites_fractional": [["Al", 0.7538, 0.229, 0.1661], ["Al", 0.6759, 0.7729, 0.8656], ["Al", 0.504, 0.0541, 0.6766], ["O", 0.1983, 0.1595, 0.2596], ["O", 0.6321, 0.7048, 0.2398], ["Al", 0.1807, 0.8523, 0.8974], ["Al", 0.8437, 0.7334, 0.7006], ["Al", 0.2253, 0.807, 0.3654], ["Zn", 0.9919, 0.1571, 0.2505], ["O", 0.2453, 0.0407, 0.4886], ["O", 0.0151, 0.5583, 0.9144], ["Al", 0.2138, 0.4828, 0.6448], ["O", 0.4405, 0.3193, 0.0264], ["O", 0.7379, 0.918, 0.921], ["O", 0.2452, 0.1894, 0.9465], ["O", 0.6365, 0.0431, 0.7577], ["O", 0.4233, 0.3222, 0.3738], ["O", 0.8721, 0.9521, 0.4463], ["Al", 0.5778, 0.5788, 0.4934], ["O", 0.8399, 0.6161, 0.6026], ["Al", 0.3447, 0.6601, 0.5803], ["O", 0.6281, 0.24, 0.4457], ["Zn", 0.7139, 0.7926, 0.3621], ["O", 0.222, 0.1928, 0.6935], ["O", 0.7932, 0.5483, 0.2319], ["Al", 0.1645, 0.5716, 0.375], ["O", 0.6054, 0.2212, 0.1833], ["O", 0.6172, 0.7256, 0.4839], ["O", 0.8892, 0.7104, 0.112], ["Zn", 0.1087, 0.4802, 0.0525], ["O", 0.2215, 0.684, 0.2773], ["O", 0.6601, 0.2702, 0.7132], ["O", 0.0235, 0.184, 0.0861], ["Al", 0.348, 0.0825, 0.9088], ["O", 0.0153, 0.0643, 0.6056], ["O", 0.6166, 0.4042, 0.9115], ["Al", 0.9611, 0.866, 0.3693], ["Al", 0.0762, 0.9224, 0.107], ["O", 0.0156, 0.573, 0.3731], ["O", 0.2133, 0.3256, 0.1095], ["Al", 0.2899, 0.917, 0.5748], ["Al", 0.8415, 0.4397, 0.1315], ["O", 0.311, 0.7936, 0.4955], ["O", 0.2739, 0.9199, 0.2794], ["Zn", 0.1418, 0.2901, 0.7982], ["Al", 0.496, 0.7189, 0.002], ["O", 0.1724, 0.9358, 0.6649], ["O", 0.5946, 0.9568, 0.5728], ["O", 0.8796, 0.7392, 0.3479], ["Al", 0.6464, 0.56, 0.2491], ["Al", 0.5788, 0.8081, 0.6022], ["Al", 0.9805, 0.4519, 0.8127], ["O", 0.3865, 0.7753, 0.0934], ["Al", 0.9032, 0.6392, 0.9756], ["Zn", 0.2855, 0.5819, 0.8852], ["Al", 0.9252, 0.6182, 0.2496], ["O", 0.2383, 0.5775, 0.0535], ["Al", 0.7319, 0.9835, 0.6548], ["O", 0.2042, 0.5896, 0.5263], ["O", 0.9838, 0.4968, 0.1568], ["Al", 0.7732, 0.4844, 0.6315], ["O", 0.4467, 0.3564, 0.7674], ["O", 0.6132, 0.1745, 0.9468], ["Al", 0.9051, 0.0854, 0.5002], ["O", 0.2649, 0.7459, 0.8316], ["O", 0.0807, 0.4418, 0.6988], ["Al", 0.4858, 0.1899, 0.4344], ["O", 0.0451, 0.9067, 0.8458], ["O", 0.4279, 0.094, 0.3407], ["Al", 0.8937, 0.9492, 0.8888], ["Al", 0.701, 0.0647, 0.8923], ["O", 0.821, 0.3056, 0.049], ["Al", 0.7223, 0.5056, 0.876], ["Al", 0.1621, 0.0844, 0.6111], ["O", 0.3975, 0.944, 0.679], ["O", 0.3272, 0.5654, 0.7085], ["O", 0.6225, 0.5078, 0.6199], ["Zn", 0.5956, 0.3454, 0.3065], ["O", 0.1872, 0.0178, 0.0811], ["O", 0.85, 0.1063, 0.9077], ["O", 0.5795, 0.4654, 0.1568], ["O", 0.425, 0.5651, 0.4878], ["Al", 0.389, 0.8315, 0.791], ["O", 0.8014, 0.5275, 0.0028], ["O", 0.2433, 0.4502, 0.3507], ["O", 0.0902, 0.8146, 0.4239], ["O", 0.8304, 0.1073, 0.1906], ["O", 0.6192, 0.4956, 0.381], ["O", 0.5133, 0.8105, 0.8767], ["Zn", 0.2705, 0.3135, 0.2689], ["Al", 0.5216, 0.4518, 0.0199], ["O", 0.4546, 0.7395, 0.6622], ["O", 0.9404, 0.9385, 0.0369], ["Al", 0.2855, 0.0577, 0.3388], ["Al", 0.3677, 0.2576, 0.6798], ["Al", 0.1739, 0.1683, 0.0948], ["O", 0.6415, 0.6197, 0.8194], ["O", 0.809, 0.364, 0.5499], ["O", 0.3052, 0.9424, 0.8872], ["Al", 0.5188, 0.1879, 0.0662], ["Al", 0.8596, 0.9692, 0.1608], ["O", 0.997, 0.312, 0.8763], ["O", 0.4484, 0.1684, 0.5818], ["O", 0.8664, 0.9506, 0.7313], ["O", 0.151, 0.8027, 0.0503], ["O", 0.7496, 0.8842, 0.2057], ["Zn", 0.8666, 0.3337, 0.4037], ["O", 0.8293, 0.4628, 0.776], ["Zn", 0.9722, 0.6733, 0.5053], ["Zn", 0.5041, 0.5246, 0.7482], ["O", 0.4542, 0.5767, 0.966], ["Al", 0.3579, 0.4319, 0.4529], ["Al", 0.2532, 0.7033, 0.1225], ["O", 0.7987, 0.3393, 0.2562], ["O", 0.4329, 0.142, 0.7954], ["Al", 0.2947, 0.3295, 0.9823], ["O", 0.4237, 0.0736, 0.0481], ["O", 0.9553, 0.1928, 0.4042], ["Al", 0.7364, 0.7537, 0.1371], ["O", 0.2316, 0.4172, 0.8799], ["Al", 0.5691, 0.2809, 0.8272], ["Al", 0.7094, 0.2478, 0.5776], ["Al", 0.9221, 0.2229, 0.9739], ["O", 0.6494, 0.7271, 0.018], ["O", 0.3011, 0.3719, 0.5822], ["Al", 0.0158, 0.9194, 0.6871], ["O", 0.7034, 0.8092, 0.6992], ["O", 0.781, 0.1138, 0.5794], ["O", 0.9984, 0.9435, 0.24], ["O", 0.8427, 0.7246, 0.858], ["O", 0.9732, 0.7829, 0.6372], ["Zn", 0.3451, 0.9391, 0.1179]]}, "run_times": ["r²SCAN and HSE06 on the channel in our DFT code, 2 runs (3 to 12 atoms): 22 to 28 s each on 16 vCPUs (AMD EPYC, Intel Xeon).", "melt and quench of the film with PET-MAD, 16 runs (156 atoms): 2,107 to 2,993 s each on 4 vCPUs (AMD EPYC).", "relaxation of the sheet on the film with PET-MAD and D3, 16 runs (192 atoms): 374 to 849 s each on 4 vCPUs (AMD EPYC).", "r²SCAN+rVV10 relaxation of the stack in our DFT code, 16 runs (192 atoms): 47 to 209 s each on 16 vCPUs (AMD EPYC, Intel Xeon).", "melt, quench and vibrations of the glass with PET-MAD, on its energy's gradient, 6 runs (132 atoms): 2,473 to 5,121 s each on 4 vCPUs (AMD EPYC, Intel Xeon).", "r²SCAN relaxation of the glass in our DFT code, 6 runs (132 atoms): 145 to 935 s each on 16 vCPUs (AMD EPYC, Intel Xeon).", "levels of the glass in our DFT code, once with HSE06 and twice with dielectric-dependent PBE0, 6 runs (132 atoms): 199 to 347 s each on 16 vCPUs (AMD EPYC, Intel Xeon)."]}